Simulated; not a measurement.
{"formula": "Cs6Au2OBr2", "space_group": "C2/m", "property": "orbital make-up of the electronic states", "method": {"name": "r²SCAN+rVV10, with Löwdin's projections of the states", "program": "our DFT code", "known_error": "In our tests on 61 crystals, our DFT code and VASP agreed within 0.05 eV on a centre and 1 point on a share nine times in ten, but another choice of orbitals often changes a share by 10 to 60% of itself, and typically moves a centre by 0.1 eV, or by 0.3 for an early metal's d and 0.7 for a metal's p."}, "notes": ["Our DFT code projects the states on free atoms' orbitals, made orthogonal by Löwdin's method, and our own script averages over energy, so counts and shares are approximate.", "A shell's centre is the mean energy of the middle 80% of its filled states, over all its element's atoms, and its marks are the means around their 10% and 90% points. Its count includes its share of the bonds, so a formally empty shell has one too.", "What a shell has below the lowest energy that is counted, as in the 2s bands of N, O and F, is left out, so its count can be short.", "Energies are from the valence-band top, and states are counted down to −12 eV, or −17 for Cs 5p. A shell may have gaps between its marks, so its centre is a mean and needn't be a level. Weight in a distant band can pull a mark far out, and the centre too.", "The shares of the highest filled and the lowest empty state are means over any states that are degenerate with them. Those within 0.3 eV can differ, since a flatter band nearby can outweigh that state.", "The empty d shell of Cs isn't projected on, so the other atoms' shares take in part of that weight.", "These states are calculated without spin–orbit coupling, which would split Au 5d, Br 4p and Cs 5p.", "The remaining notes are on the crystal's structure and ground state.", "In our tests on compounds of Rh, Ir, Pd, Pt or Au with oxygen or a halogen, the gap in r²SCAN+rVV10 was typically 30 to 50% narrower than HSE06's, which may itself be too wide."], "caution": "Some of these results are doubtful; see the notes after them.", "values": {"filled_shells": {"Cs 5p": {"electrons_per_atom": 6.0, "centre_eV": -8.66, "lower_mark_eV": -9.1, "upper_mark_eV": -8.3}, "Au 5d": {"electrons_per_atom": 10.0, "centre_eV": -2.4, "lower_mark_eV": -2.5, "upper_mark_eV": -2.3}, "O 2p": {"electrons_per_atom": 5.4, "centre_eV": -0.06, "lower_mark_eV": -0.3, "upper_mark_eV": 0.0}, "Br 4p": {"electrons_per_atom": 5.8, "centre_eV": -2.85, "lower_mark_eV": -3.0, "upper_mark_eV": -2.6}}, "shares_within_0.3_eV_of_the_valence_band_top_percent": {"O 2p": 87, "the rest": 13}, "shares_within_0.3_eV_of_the_conduction_band_bottom_percent": {"O 2p": 2, "Br 4p": 2, "the rest": 96}, "shares_of_the_highest_filled_state_percent": {"O 2p": 87, "the rest": 12}, "shares_of_the_lowest_empty_state_percent": {"O 2p": 2, "Br 4p": 2, "the rest": 96}}, "structure": {"cell": {"a": 8.845, "b": 14.096, "c": 8.408, "beta": 109.71}, "sites": [["Cs", "4i", 0.1827, 0, 0.2829], ["Cs", "8j", 0.2119, 0.1453, 0.7173], ["Au", "4g", 0, 0.1902, 0], ["O", "2c", 0, 0, 0.5], ["Br", "4h", 0, 0.343, 0.5]], "relaxed_in": "r²SCAN+rVV10", "starting_structure": "a calculated one from the Alexandria database"}, "ground_state": {"method": "r²SCAN+rVV10", "program": "our DFT code", "energy_above_hull_meV_per_atom": 97, "magnetic_order": "none"}, "notes_on_the_results": {"notes": ["The highest energy at which Cs 5p holds most of the states is −8.16 eV, and the next band begins 5.05 eV above that.", "The rest of the states lies in shells that aren't named, such as most elements' outer s, or in no orbital, as between the atoms. At the conduction-band bottom it is so large that the named shells are a poor description. Most metals' empty p shells aren't projected on, so their neighbours' counts and shares take in part of that weight."]}, "run_times": {"this_property": ["Our DFT code, r²SCAN+rVV10 single point with density of states (11 atoms, 4×4×4 k-mesh, 448-point k-mesh for the density of states): 53 s on 16 vCPUs (Intel Xeon)."]}}